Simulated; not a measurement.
{"fragment": "Al(C2H5)I2", "formula": "AlC2H5I2", "face": "γ-TiAl(110)", "about": "Part of a network of reactions for the thermal atomic layer deposition of TiAl on itself. The slab was cut from the crystal at rev-vdW-DF2's lattice (a = 2.808, c = 4.064 Å), and is 8.4 Å thick, with its lowest 57% of atoms held and Al outermost. Its indices are those of the usual four-atom cell, whose a is √2 times that one. In rev-vdW-DF2 it had the lowest surface energy, by only 1 to 3%, of 8 endings of 5 low-index faces that aren't polar, each in its smallest cell, at chemical potentials midway between those of the film's equilibria with its two neighbouring solids. In rev-vdW-DF2's tests of this slab with Cl, CO and an adatom, a finer k-mesh than the energies' moved an energy of adsorption by up to 0.02 eV (1.3%), a wider cell (where the site was the same) by 0.02 eV (1.4%), and more held layers by 0.09 eV (6.0%), where the percentages are of those energies' mean size. The film is taken to be this form of the crystal, though it may grow in another, or be amorphous. The clean slab has no moment in rev-vdW-DF2, but r²SCAN+rVV10 has a magnetic state that is 5 meV an atom lower, which isn't used.", "method": "Plane-wave PAW DFT. rev-vdW-DF2 made the structures and vibrations, from starts that learned potentials proposed, and r²SCAN+rVV10, optB88-vdW and RPBE are single points on those structures. optB88-vdW is close kin to rev-vdW-DF2, so their agreement shows little, and RPBE has no dispersion, so it binds large fragments too weakly. A star marks what is adsorbed. Each fragment is alone in its cell on a clean face, where a film that grows is crowded and rough. Energies are electronic, with no zero-point energy unless they say so. The slab is Al48Ti36, with its lowest 48 atoms held, in a cell of 1.37 nm² by 27.5 Å, with a dipole correction. Its k-mesh is 2×2 shifted for structures and 3×3 for energies, which are extrapolated from a Gaussian smearing of 0.2 eV. Each energy had a search for lower electronic states. rev-vdW-DF2's also tested for a magnet, and the other methods have spin only where it found one. Free molecules and solids were relaxed in rev-vdW-DF2 too, in cells and meshes of their own, and each method has one cutoff for them and the slab. Atoms count as bonded within 1.22 times the sum of their covalent radii plus 0.1 Å, and hollows of different stacking aren't told apart. Wavenumbers are with the slab held still, so by the reduced mass the stretch of a bond to one of its atoms is too low, by up to about half where that atom is much the lighter.", "search": "The learned potential PET-MAD relaxed 112 starts, which were made by docking it at random sites. It then tried 96 changes to the lowest. Another learned potential relaxed 144 more starts. DFT relaxed 5 of the proposed structures.", "known_errors": ["Against 9 binding energies of H, O and small molecules on Ru, Rh and Ir, derived from measurements, the mean absolute error was 0.33 eV (29% of the mean size) in rev-vdW-DF2, 0.49 (43%) in r²SCAN+rVV10, 0.33 (29%) in optB88-vdW and 0.29 (25%) in RPBE. In rev-vdW-DF2, all of them were too strong. RPBE's error is mostly that of NH₃ and two alkanes, which it binds too weakly or not at all. In rev-vdW-DF2, 7 differences between them of over 0.2 eV (0.61 on average) were 25% off, and 100% had the right sign. So rev-vdW-DF2 missed our pass mark (0.2 eV and 25%, with differences under 50% off and 85% right in sign). Trends between faces are barely tested. No measured case had a halogen, a precursor or a large ligand, or was on Mo or a compound.", "In all 26 whole reactions that were checked against tabulated enthalpies (of metal halides, carbonyls and RuO₄), all four methods put the way from the gaseous precursor to the film too far uphill, by a mean 1.6 to 1.9 eV a molecule (47% to 57% of the mean size). Their spread doesn't show this error, and how it's shared among the steps is unknown.", "A random 75 early fragments were searched again, about three times as hard and from another seed. In rev-vdW-DF2 that found a state over 0.1 eV lower (3% of a mean formation energy) in 6 of them, by at most 0.8 eV. The larger ones among them had had about 50 to 65 starts on PET-MAD, where later ones have 112."], "first_starts_that_became_something_else_on_PET-MAD": {"Al(C2H5)I* + I*": 59, "Al(C2H5)* + 2 I*": 9, "AlI2* + C2H5*": 1}, "adsorption_energy_eV": {"reaction": "Al(C2H5)I2(g) → Al(C2H5)I2*", "rev-vdW-DF2": -1.97, "r²SCAN+rVV10": -2.09, "optB88-vdW": -1.97, "RPBE": -0.98, "range": "1.11 eV, 63% of their mean size (0.12 eV without RPBE)", "signs": "agree"}, "formation_energy_eV": {"reaction": "Al(solid) + 2 CH4(g) + 2 HI(g) → Al(C2H5)I2* + 2.5 H2(g)", "rev-vdW-DF2": -2.5, "r²SCAN+rVV10": -2.55, "optB88-vdW": -2.73, "RPBE": -1.3, "range": "1.43 eV, 63% of their mean size (0.23 eV without RPBE)", "signs": "agree"}, "desorption": {"about": "Whole, by detailed balance with an ideal gas, assuming that every collision sticks with no barrier, on 15 sites a nm². It may react sooner. The adsorbate's atoms vibrate harmonically on a rigid slab, with imaginary modes and those under 50 cm⁻¹ raised to that, which understates the entropy of what is loosely bound.", "°C": [200, 300, 400], "rev-vdW-DF2_zero_point_change_on_adsorbing_eV": -0.01, "free_energy_of_adsorption_at_10_Pa_eV": {"rev-vdW-DF2": [-0.57, -0.29, -0.01], "r²SCAN+rVV10": [-0.69, -0.4, -0.13], "optB88-vdW": [-0.57, -0.29, -0.01], "RPBE": [0.42, 0.7, 0.98]}, "log10_rate_constant_per_s": {"rev-vdW-DF2": [-2.4, 1.1, 3.5], "r²SCAN+rVV10": [-3.6, 0.1, 2.6], "optB88-vdW": [-2.4, 1.1, 3.5], "RPBE": [8.2, 9.8, 10.9], "range": [11.8, 9.7, 8.3], "range_without_RPBE": [1.2, 1.0, 0.9]}}, "in_rev-vdW-DF2": {"bonded": "Al to 4 Al and 1 Ti; I to 1 Al (×2)", "bonds_to_the_slab_Å": {"Al1–Ti(s)": [2.78], "Al1–Al(s)": [2.93, 2.94, 2.99, 3.0], "I9–Al(s)": [2.72], "I10–Al(s)": [2.71]}, "own_bonds_Å": {"Al1–C2": 2.0, "C2–C5": 1.53, "Al1–I9": 2.87, "Al1–I10": 2.93}, "bader_charge_e": -0.98, "bader_charges_e": {"Al1": 1.14, "C2": -0.64, "C5": 0.04, "I9": -0.72, "I10": -0.71}, "work_function_eV": {"clean": 4.29, "with_it": 4.7}, "d_band_centre_of_the_bonded_atoms_when_clean_eV": 1.13, "largest_move_of_a_slab_atom_Å": 0.18, "wavenumbers_cm-1": "18 25 34 53 65 87 97 101 106 133 166 190 226 299 538 577 887 929 998 1149 1204 1358 1365 1440 1447 2858 2909 2926 2980 2999", "structure_Å": "Al1 0.00 0.00 1.58; C2 -0.21 -1.49 2.90; H3 0.43 -2.31 2.53; H4 -1.25 -1.84 2.75; C5 0.04 -1.24 4.39; H6 -0.58 -0.41 4.77; H7 1.09 -0.98 4.58; H8 -0.20 -2.13 5.00; I9 2.10 1.47 2.87; I10 -2.06 1.65 2.86; Ti(s) 0.01 0.03 -1.19; Al(s) 2.13 1.43 0.15; Al(s) -2.11 1.43 0.15; Al(s) -2.08 -1.39 -0.04; Al(s) 2.11 -1.39 -0.03"}, "doubts": ["Some of these results are doubtful; see the notes after them."], "notes_on_the_results": {"doubts": ["In DFT 4 of its 5 starts didn't stay whole, and the lowest of those became Al(C2H5)I* + I*, so this minimum may be a high and short-lived one, whose energy is no guide to how strongly the face binds it."]}, "run_times": ["a search for a fragment's poses with the learned potential PET-MAD (94 atoms): 1,901 s on 16 vCPUs (Intel Xeon).", "relaxations with a learned potential, and not DFT (94 atoms): 25 s on one shared H100.", "rev-vdW-DF2 relaxation of a slab, 6 runs (84 to 94 atoms): 24 to 559 s each on 16 vCPUs (AMD EPYC, Intel Xeon).", "rev-vdW-DF2 single point on a slab, with a search for lower electronic states, 3 runs (84 to 94 atoms): 22 to 315 s each on 16 vCPUs (AMD EPYC).", "r²SCAN+rVV10 single point on a slab, with a search for lower electronic states, 2 runs (84 to 94 atoms): 122 to 154 s each on 16 vCPUs (AMD EPYC).", "optB88-vdW single point on a slab, with a search for lower electronic states, 2 runs (84 to 94 atoms): 37 to 70 s each on 16 vCPUs (AMD EPYC).", "RPBE single point on a slab, with a search for lower electronic states, 2 runs (84 to 94 atoms): 27 to 46 s each on 16 vCPUs (AMD EPYC).", "rev-vdW-DF2 force constants of an adsorbate by finite differences in the DFT code, 2 runs (94 atoms): 548 to 747 s each on 16 vCPUs (AMD EPYC)."]}